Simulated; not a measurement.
{"formula": "W2RhIr2B5", "space_group": "Imm2", "property": "plasma frequency and Fermi velocity", "method": {"name": "r²SCAN", "program": "The DFT code and BoltzTraP2 26.3.1", "known_error": "In our tests on 28 metals, its plasma frequencies missed the measured ones by 13% in the median and were mostly too high, most of all in the magnets Fe and FeSn, at 1.7 and 2.6 times the measured."}, "notes": ["BoltzTraP2 interpolated the bands from 363 irreducible k-points. The sums over the Fermi surface are at 300 K, without spin–orbit coupling. The plasma frequency is Drude's, unscreened. All electrons are taken to have one mean free path λ, which isn't calculated. Correlations that make electrons heavier are left out."], "structure": {"cell": {"a": 2.879, "b": 15.688, "c": 4.686}, "sites": [["W", "4d", 0, 0.3488, 0], ["Rh", "2a", 0, 0, 0.499], ["Ir", "4d", 0, 0.0947, 0.0023], ["B", "2b", 0, 0.5, 0.6531], ["B", "4d", 0, 0.2207, 0.8009], ["B", "4d", 0, 0.2215, 0.2005]], "relaxed_in": "r²SCAN", "starting_structure": "a calculated one, made by putting other elements into a structure from the Materials Project or the Crystallography Open Database and relaxing it with the learned potential PET-OMat"}, "values": {"plasma_frequency_eV": 4.1, "rms_fermi_velocity_1e5_m_per_s": 4.85, "resistivity_times_mean_free_path_1e-16_ohm_m2": 15.1, "lowest_plasma_frequency_eV": 3.31, "highest_plasma_frequency_eV": 4.59, "resistivity_times_mean_free_path_along_best_axis_1e-16_ohm_m2": 12.0, "resistivity_times_mean_free_path_along_worst_axis_1e-16_ohm_m2": 21.3}, "ground_state": {"method": "r²SCAN", "program": "dft", "energy_above_hull_meV_per_atom": 12, "magnetic_order": "none"}, "notes_on_the_results": {"notes": ["The plasma frequency is 4.59 eV along c, 4.28 along a and 3.31 along b, with a root mean square of 4.10. On their own k-mesh, these sums have 0.29 states per eV and atom at the Fermi level.", "The resistivity times λ is 12.0 × 10⁻¹⁶ Ω m² along c, 14.5 along a and 21.3 along b, with a harmonic mean of 15.1."]}, "run_times": {"this_property": ["r²SCAN single point with band energies (10 atoms, 405 k-points, bands at 141 k-points): 20 s on 4 vCPUs (AMD EPYC).", "r²SCAN single point with band energies, 2 runs (10 atoms, 405 k-points): 12 s (bands at 363 k-points) and 16 s (bands at 320 k-points) on 16 vCPUs (AMD EPYC).", "BoltzTraP2, band interpolation and Boltzmann transport, 2 runs (10 atoms, 5 bands): 3 s (141 irreducible k-points) and 5 s (363 irreducible k-points) on 4 vCPUs (AMD EPYC).", "Together these used 9.3 vCPU-minutes."]}}